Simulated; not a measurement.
{"formula": "Y2GeO5", "space_group": "Pnma", "property": "dielectric response", "method": {"name": "r²SCAN perturbation theory, at 0 K", "program": "dft", "known_error": "In our tests against measurements, in r²SCAN, electronic permittivities of main-group and closed-shell compounds were typically 4% too high (65 crystals), and static ones under 20 were 4% off (85, mostly measured at room temperature)."}, "notes": ["The indices and the reflectance, at normal incidence, hold well below the gap and above the vibrations, and the polarisability is by Clausius and Mossotti's relation. A single permittivity is a mean over directions, and the single index and the reflectance follow from the mean electronic permittivity. The principal indices are listed lowest first, and the birefringence is their spread.", "Tensors have x along a and y in the plane of a and b, and a Born tensor is that of the atom at its site's listed position, with a row for each direction of the field. An element's sites are numbered in the structure's order.", "The listed frequencies are harmonic, at Γ and transverse, with each degenerate set given once. Stability away from Γ wasn't calculated.", "The remaining notes are on the crystal's structure and ground state.", "The gap in r²SCAN is typically 20 to 30% too narrow, by our tests."], "values": {"static_permittivity": 12.8, "electronic_permittivity": 3.71, "ionic_permittivity": 9.07, "refractive_index": 1.93, "principal_refractive_indices": [1.911, 1.92, 1.944], "birefringence": 0.033, "reflectance_below_the_gap": 0.1, "electronic_polarisability_Å3_per_formula_unit": 11.8, "static_permittivity_tensor": [[11.3, 0, 0], [0, 15.1, 0], [0, 0, 12.0]], "electronic_permittivity_tensor": [[3.65, 0, 0], [0, 3.78, 0], [0, 0, 3.69]], "born_charges_e": [{"site": "Y1", "mean": 3.83, "tensor": [[3.91, 0, -0.18], [0, 3.84, 0], [-0.38, 0, 3.73]]}, {"site": "Y2", "mean": 3.67, "tensor": [[3.7, 0, 0.25], [0, 3.8, 0], [0.1, 0, 3.5]]}, {"site": "Ge", "mean": 3.71, "tensor": [[3.17, 0, 0.14], [0, 4.3, 0], [0.31, 0, 3.65]]}, {"site": "O1", "mean": -2.12, "tensor": [[-2.69, 0, -0.48], [0, -2.15, 0], [-0.39, 0, -1.52]]}, {"site": "O2", "mean": -2.25, "tensor": [[-1.88, 0, 0.09], [0, -2.19, 0], [0.02, 0, -2.67]]}, {"site": "O3", "mean": -2.28, "tensor": [[-2.14, 0, -0.03], [0, -2.3, 0], [-0.07, 0, -2.41]]}, {"site": "O4", "mean": -2.16, "tensor": [[-1.69, 0, 0.08], [0, -2.97, 0], [0.17, 0, -1.83]]}, {"site": "O5", "mean": -2.39, "tensor": [[-2.39, 0, -0.16], [0, -2.33, 0], [-0.27, 0, -2.46]]}], "infrared_active_frequencies_cm-1": [111, 129, 141, 142, 145, 171, 172, 206, 222, 223, 235, 239, 253, 269, 289, 303, 311, 330, 338, 360, 371, 372, 395, 407, 434, 476, 494, 499, 521, 536, 646, 647, 658, 702, 727, 804, 826], "permittivity_that_each_adds": [0.0, 0.04, 0.04, 0.01, 0.44, 0.02, 0.16, 0.0, 0.39, 0.49, 0.32, 0.24, 0.0, 0.21, 1.27, 0.7, 0.12, 2.3, 0.65, 0.28, 0.01, 0.0, 0.13, 0.41, 0.38, 0.02, 0.01, 0.03, 0.02, 0.01, 0.09, 0.18, 0.02, 0.0, 0.01, 0.06, 0.01], "other_optical_frequencies_cm-1": [83, 94, 95, 102, 108, 110, 136, 142, 143, 146, 151, 159, 166, 176, 181, 182, 202, 230, 233, 236, 245, 259, 272, 287, 294, 298, 319, 332, 347, 352, 356, 368, 374, 382, 387, 387, 396, 400, 435, 453, 459, 459, 466, 476, 517, 520, 553, 636, 658, 659, 659, 678, 684, 725, 785, 806], "highest_polar_longitudinal_frequency_cm-1": 839}, "measured": ["Measured on Y2GeO5 (phase not stated): refractive index 1.848."], "structure": {"cell": {"a": 10.272, "b": 3.696, "c": 11.009}, "sites": [["Y", "4c", 0.107, 0.25, 0.2189], ["Y", "4c", 0.1365, 0.25, 0.5552], ["Ge", "4c", 0.1781, 0.25, 0.877], ["O", "4c", 0.0123, 0.25, 0.8437], ["O", "4c", 0.224, 0.25, 0.0352], ["O", "4c", 0.2609, 0.25, 0.7305], ["O", "4c", 0.2689, 0.25, 0.3794], ["O", "4c", 0.4918, 0.25, 0.1049]], "relaxed_in": "r²SCAN", "starting_structure": "a calculated one from the Alexandria database"}, "ground_state": {"method": "r²SCAN", "program": "dft", "energy_above_hull_meV_per_atom": 0, "magnetic_order": "none"}, "notes_on_the_results": {"notes": ["Of the 9.07 that the ions add to the mean permittivity, 2.30 comes from the vibration at 330 cm⁻¹ (kinetic energy 82% O and 11% Y) and 1.27 from that at 289 cm⁻¹ (87% O and 13% Y). The lowest vibration that adds 0.1 or more is at 145 cm⁻¹ (48% Y, 33% O and 19% Ge), and adds 0.44. The polar vibrations' mean frequency, weighted by what each adds and taken over inverse squares, is 277 cm⁻¹.", "The lowest optical vibration's kinetic energy is 39% Ge, 38% Y and 23% O, and the highest one's 86% O and 13% Ge.", "The structure's symmetry forbids piezoelectricity."]}, "run_times": {"this_property": ["r²SCAN DFPT Γ-point phonons, permittivity and Born charges with their ground state (32 atoms, 24 k-points, further k-points of its own for the field's response): 1.7 min on 16 vCPUs (Intel Xeon)."]}}